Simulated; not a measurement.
{"formula": "Pd3P2S8", "space_group": "P-3m1", "property": "relaxed structure and ground state", "method": {"name": "BEEF-vdW", "program": "VASP 6.6.1", "in_general": "The crystal is relaxed with density functional theory in VASP, a plane-wave PAW code, using BEEF-vdW, a nonlocal van der Waals functional that was trained on molecules, solids and surfaces, with spin. DFT starts from a learned potential's guess (PET-MAD or PET-OMat) where that lies near the starting structure, and from the starting structure too where the guess goes far. A few collinear magnetic orders are tried wherever a moment survives, and the relaxation keeps the starting symmetry unless such an order lowers it. All this is at 0 K, for perfectly ordered crystals, without zero-point energy, spin–orbit coupling or a Hubbard U. VASP gives the energies, forces and stresses, and our own optimiser moves the atoms and the cell, with the stress corrected for the finite cutoff."}, "structure": {"cell": {"a": 7.198, "c": 7.586}, "sites": [["Pd", "3e", 0.5, 0, 0], ["P", "2d", "1/3", "2/3", 0.3156], ["S", "2d", "1/3", "2/3", 0.5677], ["S", "6i", 0.1854, 0.8146, 0.1758]], "relaxed_in": "BEEF-vdW", "starting_structure": "a measured one from the Crystallography Open Database", "before_relaxation": {"space_group": "P-3m1", "cell": {"a": 6.836, "c": 7.239}, "sites": [["Pd", "3e", 0.5, 0, 0], ["P", "2d", "1/3", "2/3", 0.3], ["S", "2d", "1/3", "2/3", 0.58], ["S", "6i", 0.174, 0.826, 0.177]]}}, "values": {"volume_Å3_per_atom": 26.18, "density_g_per_cm3": 3.11, "formation_energy_eV_per_atom": -0.32, "band_gap_eV": 1.55, "least_direct_gap_eV": 1.61, "magnetic_order": "none"}, "measured": ["Measured at an unlisted temperature: a = 6.836 Å and c = 7.239 Å (Bither et al., Journal of Solid State Chemistry 3, 300, 1971; COD 1527147). The relaxed volume is 16.2% larger. In the measured cell, the relaxed fractional coordinates put every atom within 0.14 Å of its measured place."], "notes_on_the_results": {"notes": ["Relaxed Pd₃P₂S₈: space group P-3m1, 13 atoms in the primitive cell, 26.18 Å³ per atom, 3.11 g/cm³", "Neighbours: Pd has 4 S at 2.38 Å [PdS₄ square, angles 84 to 96°]. P has 4 S (1 at 1.91 and 3 at 2.13 Å). S1 has 1 P at 1.91 Å. S2 has 1 P at 2.13 Å and 2 Pd at 2.38 Å. The shortest Pd–Pd distance is 3.60 Å.", "The strongest bonds, judged by their lengths, form layers, and the shortest contact between those is Pd–S at 3.88 Å.", "DFT ends in this structure both from the starting structure and from a learned potential's guess.", "Formation energy: −0.320 eV per atom, from fcc Pd (space group Fm-3m, ferromagnetic in BEEF-vdW, unlike the real metal), black P (space group Cmce; measured enthalpies start from red P or else from white P, which lies higher) and orthorhombic S₈ (space group Fddd).", "Magnetism: no moments survive from a start with parallel spins.", "Band gap (BEEF-vdW): 1.55 eV, indirect, from A to K. The least direct gap is 1.61 eV, at K."]}, "run_times": {"this_calculation": ["VASP, BEEF-vdW single point, 2 runs (13 atoms, 18 k-points, spin-polarised, light settings): 64 s to 2.0 min each on 16 vCPUs.", "The learned potential PET-OMat, finite-difference Hessian to precondition DFT's relaxation, 3 runs (13 atoms): 8 to 9 s each on 4 vCPUs (AMD EPYC), summing to 25 s.", "VASP, BEEF-vdW relaxation, 3 runs (13 atoms): from 3.2 min (18 k-points, 5 steps) to 15 min (18 k-points, 9 steps) on 16 vCPUs, summing to 24 min.", "VASP, BEEF-vdW single point with band energies (13 atoms, 36 k-points, bands at 53 k-points): 5.2 min on 16 vCPUs (AMD EPYC).", "Together these used 8.7 vCPU-hours."]}}